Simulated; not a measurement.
{"title": "Selective deposition: WCl₅ [tungsten pentachloride] on a layer of the inhibitor SiMe₂(NMe₂)₂ [bis(dimethylamino)dimethylsilane] on bare W(110)", "layer": {"each_molecule_binds_by": "SiMe₂(NMe₂)₂ → SiC₄H₁₂N* + C₂H₆N*", "molecules_in_the_full_cell": 2, "molecules_per_nm2": 1.3, "note": "The layer is taken as given here, whether or not it would form and last at a process's temperature."}, "notation": "A star marks what is bound to the surface, and an inhibitor's group is written as its formula in square brackets.", "series": [{"series": "Selective deposition: WCl₅ [tungsten pentachloride] on a layer of SiMe₂(NMe₂)₂ [bis(dimethylamino)dimethylsilane] on each surface", "what_changes": "the surface"}, {"series": "Selective deposition: each precursor on a layer of SiMe₂(NMe₂)₂ [bis(dimethylamino)dimethylsilane] on bare W(110)", "what_changes": "the precursor"}, {"series": "Selective deposition: WCl₅ [tungsten pentachloride] on a layer of each inhibitor on bare W(110)", "what_changes": "the inhibitor"}], "method": {"slab": "The slab was cut from the bulk crystal, with 4 atomic layers. The lowest 2 are held at the bulk's places. Its pattern was then repeated in a wider cell. Learned potentials proposed the layer's packing. For this record DFT relaxed all but the 42 held atoms of the slab's 138 (W₈₄Si₂C₁₂H₃₆N₄), in a periodic cell of 12.94 by 12.94 Å at 118° (1.48 nm²) that is 27.5 Å high. Those atoms and that height are the full layer's.", "dft": "Plane-wave PAW DFT, with a cutoff of 510 eV (around which the plane waves fade out), a 2×2 mesh of k-points shifted from Γ by 0.5 and 0.5 of a step, Gaussian smearing of 0.2 eV and a dipole correction. Each gas is one molecule in a box, at the same cutoff. Structures were converged on r²SCAN+rVV10's own forces, to 0.05 eV/Å, or at worst 0.1, unless a doubt says otherwise, by our optimiser, in which a learned potential only chooses the next point. Each energy is then a single point with a search for lower electronic states, magnetic ones included. The values in optB88-vdW and rev-vdW-DF2 are such single points on r²SCAN+rVV10's structures, and not those methods' own minima or saddles.", "search": "The structures were proposed by the potential PET-MAD (PET-MAD-S 1.6, learned from r²SCAN without spin), with D3(BJ) added. For binding, the whole precursor was dropped on the layer from up to 32 starts, and the lowest were briefly annealed with the layer. A reaction's own start counts as bound too, unless the potential's way in to it has a hump that would hinder it. A lower start behind such a hump is noted, or listed as a reaction if it binds by over 1.8 eV. Each search's energies count from the lowest, in DFT, of a few forms of the layer alone, among them any lower one that it had itself made. These reactions were searched, unless a note says otherwise: the sort that is fastest on the clean face and up to two others, at the roomiest places that the layer leaves, and the likeliest of a few sorts of attack on the inhibitor. For each, the precursor was lowered into the layer from up to 32 starts, held with its bonds half made, and annealed. The lowest structures were climbed to saddles, or scanned along those bonds. Where the top was low, the precursor was also drawn back out by stages, to look for a higher point on its way in. DFT then converged the best path's top and its products, but didn't follow the path between them. A saddle has a negative curvature in DFT along the reacting bonds, and may have soft unstable motions besides. Where none was reached, the top is a structure that springs held, without the springs' energy, which can lie above or below the true saddle. Where the way in has a top too, the values are for the one whose free energy at 500 K is estimated to be higher, and each rate takes whichever is higher by its own method and temperature. A second learned potential also annealed some of the best structures, and its structure is used where DFT found that clearly lower. A lower pose or path, or another reaction altogether, may exist.", "warnings": "The optimiser's points go through the program's interface for dynamics, which can warn of a trajectory's energy whenever the search jumps to an unrelated structure. A real change of electronic state at a given structure shows against its single point, and is then listed as a doubt.", "states": "All of these are r²SCAN+rVV10's, unless a key names another method. An atom's number is its place in the cell, and a bonded neighbour is any atom within about 1.3 times the sum of the covalent radii, which at a saddle can be a mere contact. Energies count from the surface before the step, with any arriving gas far away. Atoms' moments are Hirshfeld's. The dipole is the whole cell's, and is positive where its positive end is on top. The room above a site is the mean distance to the inhibitors' nearest heavy atom from points 1.5, 3 and 4.5 Å above it, each counted up to 6 Å. Positions are those of the precursor and the atoms that hold it, with the vacuum along +z.", "rates": "Rates are by transition-state theory, from each named method's energies on r²SCAN+rVV10's structures, with a value for each temperature. The spread is the range of the methods' logarithms. rev-vdW-DF2 and optB88-vdW are close kin, so their agreement shows little. Gases are ideal, with their translation, rigid rotation, symmetry number and spin. Vibrations from the clean face are r²SCAN+rVV10's harmonic ones for the same sort of state without the inhibitor, so they leave out any entropy that crowding takes. Estimated vibrations come from a rule of ours, which turns a gas's rigid motions into soft vibrations and is fitted to calculated ones, so their prefactors are only typical ones. On 919 calculated states, most of them outside that fit, it misses the free energy's thermal part by 12% on average (about 13-fold in a rate at 280 °C), and by far more with bulky ligands, so it's shifted to match a like calculated state where there is one. Every site is taken to cover 0.2 nm², to match the calculated one, to ignore its neighbours and to trap each molecule that strikes it while it's empty. Desorption follows from that by detailed balance. “At once” marks a constant over kT/h, about 10¹³ s⁻¹, where this theory fails and no spread is given. A reaction's rate is how fast an unreacted site is converted for good, if that were its only reaction. A product can fall back until its by-product leaves, or until a further step uses it up, which is assumed to take a second. Only the time that a site spends unreacted is counted, unless a reaction's note says otherwise, so a rate can exceed that step's. A reaction with no barrier, whose product lies below the bound molecule, is taken straight from the gas, with no wait as that molecule, so its rate is an upper limit. The rate includes the wait for a molecule, so it can't exceed the collisions, and methods that all reach that limit may still differ on the barrier. Tunnelling, other conformers and a weakly bound molecule's free gliding are left out, so the spread isn't the whole error. These are single steps on an ideal face, and not rates of growth."}, "known_errors": ["This method's transition states missed our check against measurements: r²SCAN+rVV10 put 18 of 19, mostly of small molecules on silicon and metals, lower against the gas than experiments do, and was off by 0.38 eV on average (76% of their mean size, or 3.7 decades in a rate at 250 °C), and rev-vdW-DF2 by 0.30 eV (59%). A second check judged r²SCAN+rVV10's mean errors by pass marks that we fixed beforehand. Its measurements are mostly of small molecules, and its desorptions mostly of weakly bound ones, near 200 K. The 55 free-energy barriers to desorption from metals were 22% off, mostly too high, which passes, but is no better than guessing one value for all (rev-vdW-DF2 was 30% off, mostly too low, and misses). Without Au and Ag r²SCAN+rVV10's error is 32%, which would miss. The 31 on bare oxides and graphite were 18% off, which passes (rev-vdW-DF2 was 29% off, and misses). The 20 prefactors of desorption were 1.5 decades off, mostly too high, which only just passes, but is no better than guessing one value for all. The 16 free-energy barriers to a first reaction on metals were 26% off, mostly too low, which misses (rev-vdW-DF2 was 26% off, mostly too low, and misses). The 14 free-energy barriers to a layer's decomposition on metals were 51% off, mostly too high, which misses, and is no better than guessing one value for all (rev-vdW-DF2 was 50% off, and misses). The worst was four times too high, in a perfect layer that left its fragments no free site, and 3 more layers gave no value. The 10 chances that a precursor reacts at a collision were 4.2 decades off, too high in 8, which misses, and is no better than guessing one value for all (rev-vdW-DF2 was 4.0 decades off, too high in 8, and misses). About half of those references are our estimates from the dose that saturates a face, whereas the calculation is for its best site. The 12 chances that H₂ or CH₄ reacts at a collision with a metal were 1.6 decades off, too high in 12, which passes (rev-vdW-DF2 was 1.0 decades off, too high in 10, and passes). The 43 full layers' densities were 27% off, which misses. On metals the outcome was right for 42 of 43 molecules that react on heating, and 18 of 27 that leave whole, which misses. Another 5 of its slowest cases hadn't ended. No rate was checked for a precursor of Mo, Ru or Hf, on a native oxide, or for any precursor on a layer.", "The layer is one packing in a small periodic cell, on an ideal slab, and a missing molecule repeats in every cell. A real layer has a range of gaps, and boundaries and dirt, and can spread aside to make room. A co-reactant can also change it, as by hydrolysing a silane's remaining ligands. So these numbers don't say whether a real film grows. No barrier in a layer has been checked against a measurement.", "Forty cases on layers were searched again, from another seed and with twice the effort. In r²SCAN+rVV10, 76 bound states moved by 0.06 eV on average (5% of the binding), and three were lower by 0.2 to 0.9 eV. 126 reactions' tops moved by 0.15 eV (13% of their mean distance from the gas's level): 12 were lower by 0.2 to 1.3 eV, and 14 higher by 0.2 to 1.0. So the fastest rate at 250 °C moved over a hundredfold on 17 of 75 faces. Both searches share their potentials and their rules for sites, and can miss the same path.", "Outside the rates, energies are electronic ones, extrapolated to no smearing, with no zero-point, thermal or entropy terms and no spin–orbit coupling. They hold for this slab and coverage, and the slab's size wasn't varied for this case.", "These are calculated steps on ideal slabs, and no forecast of whether or where a film grows, even where the methods agree. A rule that we built on such steps called 22 of 50 published cases of selective deposition rightly (44%), where always saying “no selectivity” gets 25."], "on_the_full_layer": {"the_layer_alone": {"room_above_the_roomiest_site_Å": 2.9, "work_function_eV": 3.09, "dipole_e_Å": 1.61}, "binding": {"doubts": ["Some of these results are doubtful; see the notes after them."], "value": {"quantity": "adsorption energy of the whole precursor, which is negative where it binds", "eV": {"r²SCAN+rVV10": -1.48, "optB88-vdW": -1.39, "rev-vdW-DF2": -1.19}, "agreement": "The slab's 3 methods with dispersion agree on the sign, and span 0.29 eV, or 20% of r²SCAN+rVV10's value."}, "held_by": "the charge that it has traded with the surface, with no bond or hydrogen bond, going by distances", "shortest_distances_Å": {"its Cl to an inhibitor's H": 2.61}, "height_of_its_W_above_the_undisturbed_layer's_highest_heavy_atom_Å": 2.6, "bader_charge_of_the_bound_molecule_e": -0.72, "notes_on_the_results": {"doubts": ["The whole precursor binds more strongly once it has entered between the inhibitors, which is listed as a reaction.", "The bound precursor is partly or wholly an ion, with no bond to the face or the layer. Such ions repel, so this binding holds only for about one to a cell, and doesn't show that they would fill the sites. No hybrid checked that transfer of charge, which semilocal functionals tend to overstate."]}}, "reactions": [{"sort": "scission of its W–Cl bond", "equation": "WCl₅ → WCl₄* + Cl*"}, {"sort": "the whole precursor's entry between the inhibitors, to bind there", "equation": "WCl₅ → WCl₅*, between the inhibitors"}], "not_searched": ["No further reaction was searched, since in the learned potential the precursor reacts freely with the face itself."], "rates": {"celsius": [250, 400, 550], "gas_pressure_Pa": 10, "log10_collisions_with_a_site_per_second": [4.1, 4.0, 4.0], "the_whole_molecule": {"vibrations": "estimated", "entropy_of_adsorption_J_per_mol_K_at_400_C_and_1_bar": -175, "desorption": {"log10_prefactor_per_second_at_400_C": 17.0, "arrhenius_activation_energy_eV_at_400_C": {"r²SCAN+rVV10": 1.34, "rev-vdW-DF2": 1.05, "optB88-vdW": 1.25}, "log10_rate_constant_per_second": {"r²SCAN+rVV10": [4.0, 7.0, 8.8], "rev-vdW-DF2": [6.8, 9.1, 10.5], "optB88-vdW": [4.9, 7.6, 9.3], "spread": [2.8, 2.1, 1.7]}}, "log10_share_of_sites_taken_if_it_did_not_react": {"r²SCAN+rVV10": [-0.3, -2.9, -4.8], "rev-vdW-DF2": [-2.8, -5.1, -6.6], "optB88-vdW": [-0.9, -3.6, -5.3], "spread": [2.5, 2.2, 1.8]}}, "reactions": [{"equation": "WCl₅ → WCl₄* + Cl*"}, {"equation": "WCl₅ → WCl₅*, between the inhibitors"}]}}, "on_the_layer_with_one_molecule_missing": {"the_layer_alone": {"room_above_the_roomiest_site_Å": 4.9, "work_function_eV": 3.68, "dipole_e_Å": 1.12}, "binding": {"value": {"quantity": "adsorption energy of the whole precursor, which is negative where it binds", "eV": {"r²SCAN+rVV10": -6.37, "optB88-vdW": -5.81, "rev-vdW-DF2": -5.9}, "agreement": "The slab's 3 methods with dispersion agree on the sign, and span 0.56 eV, or 9% of r²SCAN+rVV10's value."}, "held_by": "bonding of its W to the face's W and bonding of its Cl to the face's W", "shortest_distances_Å": {"its Cl to the face's W": 2.45, "its W to the face's W": 2.65}, "height_of_its_W_above_the_undisturbed_layer's_highest_heavy_atom_Å": -1.5, "bader_charge_of_the_bound_molecule_e": -1.9}, "reactions": [{"sort": "scission of its W–Cl bond", "equation": "WCl₅ → WCl₄* + Cl*, where the product has changes beyond this equation (1 more Cl parted from the W)"}, {"sort": "the reaction of a pose as DFT relaxed it", "equation": "WCl₅ → its products* (W–Cl parted)", "outcome": "A pose that the learned potential had reached from the gas, with springs keeping the precursor whole, reacted as DFT relaxed it. No barrier before that pose was searched for.", "values": [{"quantity": "reaction energy with all the products on the surface, from the layer and the gas apart", "eV": {"r²SCAN+rVV10": -6.4, "optB88-vdW": -5.79, "rev-vdW-DF2": -5.89}, "agreement": "The slab's 3 methods with dispersion agree on the sign, and span 0.61 eV, or 10% of r²SCAN+rVV10's value."}], "states": [{"state": "the products on the surface", "energy_eV": -6.4, "height_of_its_W_above_the_undisturbed_layer's_highest_heavy_atom_Å": -1.4, "bonded_neighbours_Å": {"W112": "Cl117 2.31, Cl115 2.38, Cl114 2.48, Cl116 2.59, W81 2.54, W64 2.63, W82 2.88"}, "bader_charges_e": {"W112": 1.0}, "work_function_eV": 3.94, "dipole_e_Å": 0.92}], "positions_Å": {"the products on the surface": "W64 2.28 3.80 12.75; W65 2.15 6.59 12.65; W76 -2.69 1.62 12.65; W80 0.01 -0.06 12.64; W81 -0.21 2.72 12.68; W82 -0.43 5.52 12.69; W83 2.70 -1.68 12.67; W84 2.55 1.15 12.67; W112 0.63 3.87 14.79; Cl113 1.75 -0.25 14.55; Cl114 2.69 5.23 14.91; Cl115 -0.54 5.90 15.22; Cl116 -1.70 2.73 14.85; Cl117 1.24 2.47 16.53"}}], "not_searched": ["No further reaction was searched, since in the learned potential the precursor reacts freely with the face itself."], "note_on_the_rates": "The bound precursor hardly leaves at these temperatures, so its metal is taken up however slowly it then reacts.", "rates": {"celsius": [250, 400, 550], "gas_pressure_Pa": 10, "log10_collisions_with_a_site_per_second": [4.1, 4.0, 4.0], "the_whole_molecule": {"vibrations": "estimated", "entropy_of_adsorption_J_per_mol_K_at_400_C_and_1_bar": -187, "desorption": {"log10_prefactor_per_second_at_400_C": 17.6, "arrhenius_activation_energy_eV_at_400_C": {"r²SCAN+rVV10": 6.23, "rev-vdW-DF2": 5.76, "optB88-vdW": 5.67}, "log10_rate_constant_per_second": {"r²SCAN+rVV10": [-42.5, -29.1, -20.6], "rev-vdW-DF2": [-38.0, -25.6, -17.7], "optB88-vdW": [-37.1, -24.9, -17.2], "spread": [5.4, 4.2, 3.4]}}, "log10_share_of_sites_taken_if_it_did_not_react": {"r²SCAN+rVV10": [0.0, 0.0, 0.0], "rev-vdW-DF2": [0.0, 0.0, 0.0], "optB88-vdW": [0.0, 0.0, 0.0], "spread": [0.0, 0.0, 0.0]}}, "reactions": [{"equation": "WCl₅ → WCl₄* + Cl*, where the product has changes beyond this equation (1 more Cl parted from the W)"}, {"equation": "WCl₅ → its products* (W–Cl parted)", "note": "No barrier was found on the path to its product, so its rate is an upper limit.", "vibrations": "estimated", "log10_chance_that_a_colliding_molecule_reacts_before_it_leaves": {"r²SCAN+rVV10": [0.0, 0.0, 0.0], "rev-vdW-DF2": [0.0, 0.0, 0.0], "optB88-vdW": [0.0, 0.0, 0.0], "spread": [0.0, 0.0, 0.0]}, "log10_rate_per_site_per_second_if_it_were_the_only_reaction": {"r²SCAN+rVV10": [4.1, 4.0, 4.0], "rev-vdW-DF2": [4.1, 4.0, 4.0], "optB88-vdW": [4.1, 4.0, 4.0], "spread": [0.0, 0.0, 0.0]}}]}}, "run_times": ["annealing of the layer with the learned potential PET-MAD and D3(BJ), 2 runs (111 to 138 atoms): 245 to 352 s each on 16 vCPUs (AMD EPYC).", "search for the precursor's poses on the layer with the learned potential PET-MAD and D3(BJ), 2 runs (117 to 144 atoms): 661 to 716 s each on 16 vCPUs (AMD EPYC).", "search for the precursor's reaction in the layer with the learned potential PET-MAD and D3(BJ), 2 runs (117 to 144 atoms): 1,808 to 4,138 s each on 16 vCPUs (AMD EPYC).", "r²SCAN+rVV10 relaxation of a molecule in the DFT code, with the learned potential PET-MAD choosing the steps (6 atoms): 146 s on 8 vCPUs (AMD EPYC).", "r²SCAN+rVV10 single point of a molecule in the DFT code, with a search for lower electronic states (6 atoms): 61 s on 8 vCPUs (AMD EPYC).", "r²SCAN+rVV10 relaxation, with the learned potential PET-MAD choosing the steps, 6 runs (117 to 144 atoms): 403 to 1,698 s each on 32 vCPUs (AMD EPYC, Intel Xeon).", "anneals by molecular dynamics, and relaxations with a learned potential, and not DFT, 4 runs (117 to 144 atoms): 165 to 323 s each on one shared H100.", "r²SCAN+rVV10 single point, with a search for lower electronic states, 9 runs (117 to 144 atoms): 255 to 1,517 s each on 32 vCPUs (AMD EPYC, Intel Xeon).", "r²SCAN+rVV10 relaxation, with the learned potential PET-MAD choosing the steps, 2 runs (111 to 138 atoms): 76 to 81 s each on 16 vCPUs (AMD EPYC).", "r²SCAN+rVV10 single point, with a search for lower electronic states, 2 runs (111 to 138 atoms): 1,085 to 1,160 s each on 16 vCPUs (AMD EPYC).", "r²SCAN+rVV10 held relaxation, with the learned potential PET-MAD choosing the steps (144 atoms): 536 s on 32 vCPUs (AMD EPYC).", "r²SCAN+rVV10 search for a saddle in the DFT code, with the learned potential PET-MAD choosing the steps, 2 runs (117 to 144 atoms): 519 to 3,179 s each on 32 vCPUs (AMD EPYC, Intel Xeon).", "rev-vdW-DF2 single point, with a search for lower electronic states, 7 runs (111 to 144 atoms): 456 to 1,288 s each on 16 vCPUs (AMD EPYC, Intel Xeon).", "optB88-vdW single point, with a search for lower electronic states, 7 runs (111 to 144 atoms): 371 to 913 s each on 16 vCPUs (AMD EPYC, Intel Xeon).", "rev-vdW-DF2 single point of a molecule in the DFT code, with a search for lower electronic states (6 atoms): 58 s on 8 vCPUs (AMD EPYC).", "optB88-vdW single point of a molecule in the DFT code, with a search for lower electronic states (6 atoms): 58 s on 8 vCPUs (AMD EPYC).", "rev-vdW-DF2 single point, with a search for lower electronic states, 4 runs (117 to 144 atoms): 300 to 784 s each on 32 vCPUs (AMD EPYC, Intel Xeon).", "optB88-vdW single point, with a search for lower electronic states, 4 runs (117 to 144 atoms): 151 to 1,196 s each on 32 vCPUs (AMD EPYC, Intel Xeon)."]}